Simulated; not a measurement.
{"step": "N(CH3)2* → CH3NCH2* + H*", "face": "tetragonal MoSi₂(110)", "about": "Part of a network of reactions for the thermal atomic layer deposition of MoSi2 on itself. The slab was cut from the crystal at rev-vdW-DF2's lattice (a = 3.215, c = 7.867 Å), and is 6.8 Å thick, with its lowest 50% of atoms held and Mo and Si outermost. In rev-vdW-DF2 its surface energy is 8% above that of the lowest face that was tried, (112), at chemical potentials midway between those of the film's equilibria with its two neighbouring solids. In rev-vdW-DF2's tests of this slab with Cl, CO and an adatom, a finer k-mesh than the energies' moved an energy of adsorption by up to 0.005 eV (0.2%), a wider cell (where the site was the same) by 0.007 eV (0.3%), and more held layers by 0.04 eV (2.1%), where the percentages are of those energies' mean size. The film is taken to be this form of the crystal, though it may grow in another, or be amorphous.", "method": "Plane-wave PAW DFT in our DFT code. rev-vdW-DF2 made the structures and vibrations, from starts that learned potentials proposed, and r²SCAN+rVV10, optB88-vdW and RPBE are single points on those structures. optB88-vdW is close kin to rev-vdW-DF2, so their agreement shows little, and RPBE has no dispersion, so it binds large fragments too weakly. A star marks what is adsorbed. Each fragment is alone in its cell on a clean face, where a film that grows is crowded and rough. Energies are electronic, with no zero-point energy unless they say so. The slab is Mo28Si56, with its lowest 42 atoms held, in a cell of 1.25 nm² by 25 Å, with a dipole correction. Its k-mesh is 2×2 shifted for structures and 3×3 for energies, which are extrapolated from a Gaussian smearing of 0.2 eV. Each energy had a search for lower electronic states. rev-vdW-DF2's also tested for a magnet, and the other methods have spin only where it found one. Wavenumbers are with the slab held still, so by the reduced mass the stretch of a bond to one of its atoms is too low, by up to about half where that atom is much the lighter. Reactants and products are each at their lowest found, and apart, from runs that aren't among those timed here. Atoms count as bonded within 1.22 times the sum of their covalent radii plus 0.1 Å, and hollows of different stacking aren't told apart.", "search": "The learned potential PET-MAD began 18 scans and 40 guesses with the bonds half made, and refined the lowest, which it also tried at 24 other places. Another learned potential climbed from 32 copies of the lowest tops. DFT tried 4 of the lowest paths, and a lower one may exist. Moves between sites and conformers are taken to be faster than the step. One calculator jumped between all these structures, which is the likely cause of any warning on its trajectory's energy.", "known_errors": ["Against 15 barriers of small molecules on Ru, Rh, Ir and NiAl, derived from measurements (three are those of functionals that match molecular beams, one of them RPBE), the mean absolute error was 0.41 eV (46% of the mean size) in rev-vdW-DF2, 0.50 (55%) in r²SCAN+rVV10, 0.35 (39%) in optB88-vdW and 0.16 (18%) in RPBE. On average rev-vdW-DF2 put the 7 from the gas 0.56 eV (77%) too low, the 5 splittings on the surface 0.29 eV (31%) too low and the 3 recombinations 0.28 eV (22%) too high. In rev-vdW-DF2, 29 differences between them of over 0.2 eV (0.87 on average) were 58% off, and 86% had the right sign. So rev-vdW-DF2 missed our pass mark (0.2 eV and 25%, with differences under 50% off and 85% right in sign). RPBE met it. Trends between faces are barely tested. No measured case had a halogen, a precursor or a large ligand, or was on Mo or a silicide.", "A random 162 steps were searched again on PET-MAD alone, about three times as hard and from another seed. In rev-vdW-DF2 its top was over 0.1 eV lower (about 14% of a typical barrier) in 24, and that much higher in 11. Only 10 of the lower ones were converged saddles that lead to the products, and those were at most 0.5 eV lower.", "As a test of the program alone, VASP made r²SCAN+rVV10 single points on the same structures for 1099 steps of smaller fragments without spin. Its barriers differed from our DFT code's by a mean 0.004 eV (0.6% of their mean size), and by at most 0.03."], "outcome": "The top is a saddle that was converged on DFT's forces, with a negative curvature along its mode. DFT relaxations from its two sides gave the structures before and after it. Those could stop at 0.05 eV/Å, so either may be a shelf and no true minimum.", "top_above_the_reactants_eV": {"rev-vdW-DF2": 0.93, "r²SCAN+rVV10": 0.98, "optB88-vdW": 0.94, "RPBE": 1.0, "range": "0.07 eV, 7% of their mean size (0.05 eV without RPBE)"}, "reaction_energy_eV": {"rev-vdW-DF2": -0.34, "r²SCAN+rVV10": -0.47, "optB88-vdW": -0.27, "RPBE": 0.01, "range": "0.48 eV, 176% of their mean size (0.20 eV without RPBE)", "signs": "too near zero to tell"}, "rates": {"about": "By transition-state theory, at kT/h over the highest in free energy of the top and the two sides, with no tunnelling, diffusion or count of equivalent paths. Where two fragments meet, a constant is per site, and is to be multiplied by both coverages. The adsorbate's atoms vibrate harmonically on a rigid slab, with imaginary modes and those under 50 cm⁻¹ raised to that, which understates the entropy of what is loosely bound.", "°C": [200, 300, 400], "forward": {"rev-vdW-DF2_zero_point_change_to_the_top_eV": -0.13, "rev-vdW-DF2_prefactor_over_the_top_at_300_°C_per_s": "6.9e+11", "log10_rate_constant_per_s": {"rev-vdW-DF2": [3.3, 4.8, 5.9], "r²SCAN+rVV10": [2.8, 4.4, 5.5], "optB88-vdW": [3.2, 4.7, 5.8], "RPBE": [2.5, 4.1, 5.3], "range": [0.8, 0.7, 0.6], "range_without_RPBE": [0.5, 0.4, 0.4]}}, "backward": {"rev-vdW-DF2_zero_point_change_to_the_top_eV": 0.02, "rev-vdW-DF2_prefactor_over_the_top_at_300_°C_per_s": "2.1e+13", "log10_rate_constant_per_s": {"rev-vdW-DF2": [-0.5, 1.9, 3.6], "r²SCAN+rVV10": [-2.4, 0.3, 2.3], "optB88-vdW": [0.2, 2.5, 4.2], "RPBE": [2.5, 4.4, 5.7], "range": [4.9, 4.1, 3.4], "range_without_RPBE": [2.6, 2.2, 1.9]}}}, "in_rev-vdW-DF2": {"apart": {"N(CH3)2*": "N to 1 Mo", "CH3NCH2*": "C to 1 Mo and 1 Si; N to 1 Mo and 1 Si", "H*": "H to 1 Mo"}, "along_the_path": {"before": {"eV_against_the_top_on_the_structures_mesh": -0.91, "parting_C1–H3_Å": 1.11, "bonded": "N to 1 Mo"}, "top": {"eV_against_the_top_on_the_structures_mesh": 0.0, "parting_C1–H3_Å": 1.66, "bonded": "H to 1 Si; N to 1 Mo"}, "after": {"eV_against_the_top_on_the_structures_mesh": -0.23, "parting_C1–H3_Å": 2.55, "bonded": "H to 1 Si; N to 1 Mo"}}, "at_the_top": {"bonds_to_the_slab_Å": {"H3–Si(s)": [1.65], "N5–Mo(s)": [2.17]}, "own_bonds_Å": {"C1–H2": 1.1, "C1–H4": 1.1, "C1–N5": 1.32, "N5–C6": 1.46, "C6–H7": 1.1, "C6–H8": 1.1, "C6–H9": 1.1}, "bader_charge_e": -0.58, "bader_charges_e": {"C1": 0.53, "H2": 0.04, "H3": -0.4, "H4": 0.03, "N5": -1.14, "C6": 0.32, "H7": 0.02, "H8": 0.0, "H9": 0.01}, "work_function_eV": {"clean": 4.45, "with_it": 3.99}, "d_band_centre_of_the_bonded_atoms_when_clean_eV": -0.11, "largest_move_of_a_slab_atom_Å": 0.27, "wavenumbers_cm-1": "690i 79 110 137 202 243 333 408 550 665 892 935 1060 1076 1093 1191 1246 1378 1391 1417 1441 1503 2900 2930 2960 2987 3023", "structure_Å": "C1 0.00 0.00 2.73; H2 -0.92 0.45 2.35; H3 -0.50 -1.34 1.90; H4 -0.01 -0.30 3.79; N5 1.15 0.31 2.16; C6 2.35 0.12 2.97; H7 2.99 1.02 2.90; H8 2.09 -0.04 4.03; H9 2.95 -0.73 2.62; Si(s) -0.52 -1.54 0.26; Mo(s) 1.24 0.55 0.00"}}, "run_times": ["a search for a fragment's poses with the learned potential PET-MAD (93 atoms): 486 s on 16 vCPUs (AMD EPYC).", "a search for a step's saddles with the learned potential PET-MAD (93 atoms): 601 s on 16 vCPUs (AMD EPYC).", "rev-vdW-DF2 search for a saddle and its ends in our DFT code, with the learned potential PET-MAD choosing the steps, 2 runs (93 atoms): 454 to 2,882 s each on 16 vCPUs (AMD EPYC, Intel Xeon).", "rev-vdW-DF2 relaxation of a slab in our DFT code (84 atoms): 23 s on 16 vCPUs (AMD EPYC).", "rev-vdW-DF2 single point on a slab in our DFT code, with a search for lower electronic states, 3 runs (84 to 93 atoms): 23 to 313 s each on 16 vCPUs (AMD EPYC).", "r²SCAN+rVV10 single point on a slab in our DFT code, with a search for lower electronic states, 2 runs (84 to 93 atoms): 89 to 264 s each on 16 vCPUs (AMD EPYC, Intel Xeon).", "optB88-vdW single point on a slab in our DFT code, with a search for lower electronic states, 2 runs (84 to 93 atoms): 34 to 44 s each on 16 vCPUs (AMD EPYC).", "RPBE single point on a slab in our DFT code, with a search for lower electronic states, 2 runs (84 to 93 atoms): 37 to 41 s each on 16 vCPUs (AMD EPYC).", "searches for saddles and their ends with a learned potential, and not DFT (93 atoms): 22 s on one shared H100.", "rev-vdW-DF2 force constants of an adsorbate by finite differences in our DFT code, 2 runs (93 atoms): 520 to 1,030 s each on 16 vCPUs (Intel Xeon)."]}